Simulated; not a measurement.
{"material": "Fm-3m NdTe(100) on Pm-3m ScPd₃(100)", "family": "joints between two conductors", "design": {"substrate": "ScPd3", "film": "NdTe", "fit": 1}, "method": "One abrupt interface between two stoichiometric slabs in vacuum, at 0 K, with the film strained to the substrate. Indices are on the axes of each space group's standard setting. Each crystal was relaxed beforehand in r²SCAN+rVV10 in VASP. The learned potential PET-MAD ranked its faces and endings, and with D3 chose the arrangement, and but for magnetic metals and some other magnets set the film's thinning and inner displacements and each slab's far face, which DFT holds as they are. r²SCAN+rVV10 in our DFT code (PAW, 480 eV, dipole correction) relaxed up to 6 Å on each side of the interface, and the same atoms of each slab alone, for up to three pairs of endings. The values are those of the pair with the highest work of separation less the cost of its two cuts, which is the potential's less what the bare slabs gain in DFT.", "check_against_measurements": {"summary": "The works were compared with published values for 30 pairs. The 6 pairs of solid elements, whose values rest on estimated surface energies, were 0.27 J/m² off (root mean square), but the 24 of a metal on a carbide, nitride or boride, mostly measured as liquid drops and then raised by 28% (the median by which the solid metals' calculated surface energies exceed their liquids' measured surface tensions), were 1.3 J/m² too high on average, and their differences hardly beat predicting none (1.15 against 1.26 J/m²). The work functions of 41 faces, nearly all of elements, were 0.31 eV off, and 0.11 eV too low on average. Works between other compounds, and the distance, are unchecked. About a fifth of the library was added after this comparison: most of its magnets, ordered alloys and semimetals, every crystal of over 24 atoms, and those with Pr, Nd or a noble gas.", "properties": {"work of separation": {"bar": "missed, with an error in a change of 1.18 J/m², against a bar of 0.45 and 1.44 for predicting no change", "least_change_taken_as_resolved": "1.45 J/m²"}, "contact potential": {"bar": "missed, with an error in a change of 0.41 eV, against a bar of 0.30 and 0.82 for predicting no change", "least_change_taken_as_resolved": "0.45 eV"}}}, "warnings": ["The 4f electrons of Nd are held in the core, as for a trivalent atom, by pslibrary's PAW files with an added f projector that was set by agreement with VASP.", "Nothing tests how far the two crystals would react in time, or whether this interface could be grown. Other faces, endings or oxygen contents can give very different values."], "substrate": {"formula": "ScPd3", "space_group": "Pm-3m", "lattice_lengths_A": [3.966, 3.966, 3.966], "face": "(100)", "cells_in_the_ending": 1, "outer_planes_before_relaxing": "Pd₂, ScPd at 2.0 Å", "on_the_relaxed_bare_face": "each element's outermost atom lies at a depth of 0.0 Å for Pd and 1.9 Å for Sc", "bare_work_function_eV": 4.74}, "film": {"formula": "NdTe", "space_group": "Fm-3m", "lattice_lengths_A": [6.339, 6.339, 6.339], "face": "(100)", "cells_in_the_ending": 1, "outer_planes_before_relaxing": "NdTe, NdTe at 3.2 Å", "on_the_relaxed_bare_face": "each element's outermost atom lies at a depth of 0.0 Å for Te and 0.7 Å for Nd", "note": "The lattice lengths are the unstrained crystal's, and the bare levels the strained film's.", "bare_work_function_eV": 3.27}, "fit": "4 cells of NdTe(100) on 5 of ScPd₃(100), with [01-1] along [012], in 78.6 Å² and 92 atoms; the film is strained by −1.1% and −1.1% in the plane and +0.5% along its normal", "values": {"work_of_separation_J_per_m2": 2.35, "shortest_distance_across_A": 2.58, "contact_potential_eV": -1.47}, "standard_errors": {}, "definitions": {"work_of_separation_J_per_m2": "The energy to part the interface into two relaxed slabs, with the film still strained.", "shortest_distance_across_A": "The shortest distance between an atom of the substrate and one of the film.", "contact_potential_eV": "The film's work function less the substrate's, on the bare faces that join."}, "search": ["the learned potential PET-MAD, with D3's dispersion, relaxed 32 placings of 2 pairs of endings, and has a work of separation of 2.35 J/m² for this one", "ScPd₃ ends, before relaxing and in one cell of its face, in Pd₂, ScPd at 2.0 Å", "NdTe ends, before relaxing and in one cell of its face, in NdTe, NdTe at 3.2 Å", "the potential has no spin, and was given La in place of Nd"], "other_endings": ["in the same DFT with ScPd₃ ending in ScPd, Pd₂ at 2.0 Å, which ranks 0.76 J/m² behind: contact potential −0.87 eV and work of separation 1.55 J/m², with a bare work function of 4.14 eV for ScPd₃ and Te–Pd nearest across (its joined cell's furthest atom, of Sc, moved 0.34 Å)"], "bonding": "shortest distance across 2.58 Å (Nd–Pd, the film's atom first); contacts within 1.17 times their covalent radii and 0.7 Å of both atoms' shortest: Nd–Pd 12.7 per nm² at 2.58–2.93 Å, Te–Pd 10.2 per nm² at 2.87–2.89 Å", "structure": {"cell_A": [[3.966, 7.931, 0.0], [-7.931, 3.966, 0.0], [0.0, 0.0, 35.84]], "symbols": "Sc Pd Pd Pd Sc Pd Pd Pd Sc Pd Pd Pd Sc Pd Pd Pd Sc Pd Pd Pd Sc Pd Pd Pd Sc Pd Pd Pd Sc Pd Pd Pd Sc Pd Pd Pd Sc Pd Pd Pd Sc Pd Pd Pd Sc Pd Pd Pd Sc Pd Pd Pd Sc Pd Pd Pd Sc Pd Pd Pd Nd Te Nd Te Nd Te Nd Te Nd Te Nd Te Nd Te Nd Te Nd Te Nd Te Nd Te Nd Te Nd Te Nd Te Nd Te Nd Te", "substrate_atoms": 60, "positions_from_the_learned_potential_A": [[-3.97, 3.97, 6.7], [-1.99, 5.95, 6.7], [-3.97, 5.95, 8.62], [-1.98, 3.96, 8.62], [-3.97, 3.96, 10.63], [-1.98, 5.95, 10.61], [-3.97, 5.94, 12.59], [-1.98, 3.97, 12.6], [-4.03, 3.98, 14.52], [-1.95, 5.99, 14.54], [-3.91, 5.93, 16.61], [-1.98, 3.96, 16.32], [-3.97, 7.93, 6.7], [-1.99, 9.91, 6.7], [-3.97, 9.91, 8.62], [-1.98, 7.93, 8.62], [-3.97, 7.93, 10.63], [-1.98, 9.92, 10.61], [-3.97, 9.92, 12.6], [-1.98, 7.93, 12.56], [-3.98, 7.86, 14.53], [-1.94, 9.88, 14.54], [-3.96, 9.91, 16.32], [-2.02, 7.96, 16.6], [-7.93, 3.97, 6.7], [-5.95, 5.95, 6.7], [-0.0, 1.98, 8.62], [-5.95, 3.96, 8.62], [-3.97, 11.9, 10.63], [-5.95, 5.95, 10.61], [0.0, 1.99, 12.59], [-5.96, 3.97, 12.58], [0.02, 0.07, 14.53], [-5.95, 5.95, 14.65], [-0.04, 1.99, 16.62], [-5.96, 3.92, 16.62], [0.0, 3.97, 6.7], [1.98, 5.95, 6.7], [-0.0, 5.95, 8.62], [-5.95, 7.93, 8.62], [0.0, 3.96, 10.63], [1.98, 5.95, 10.61], [0.0, 5.95, 12.56], [-5.94, 7.93, 12.58], [0.07, 3.95, 14.53], [1.94, 5.98, 14.54], [-0.02, 5.91, 16.6], [2.0, 4.01, 16.61], [0.0, 7.93, 6.7], [-1.99, 1.98, 6.7], [-0.0, 9.91, 8.62], [1.98, 7.93, 8.62], [0.0, 7.93, 10.63], [-1.98, 1.98, 10.61], [0.0, 9.91, 12.56], [1.98, 7.93, 12.56], [-0.0, 7.93, 14.64], [-2.01, 1.94, 14.54], [-3.94, 2.03, 16.6], [2.03, 7.91, 16.59], [-4.93, 2.99, 28.66], [-3.94, 9.93, 29.14], [-3.94, 9.92, 25.77], [-4.93, 2.98, 25.56], [-4.94, 2.98, 22.44], [-3.94, 9.93, 22.35], [-3.95, 9.93, 18.87], [-4.94, 2.99, 19.24], [-2.95, 6.95, 28.66], [-5.92, 5.96, 29.14], [-5.92, 5.96, 25.77], [-2.94, 6.95, 25.56], [-2.95, 6.95, 22.44], [-5.93, 5.96, 22.35], [-5.94, 5.96, 18.77], [-2.97, 6.96, 19.24], [-0.96, 1.0, 28.66], [0.03, 7.94, 29.14], [0.03, 7.94, 25.77], [-0.96, 1.0, 25.56], [-0.97, 1.0, 22.44], [0.02, 7.94, 22.33], [0.01, 7.94, 18.66], [-0.98, 1.0, 19.24], [1.02, 4.97, 28.66], [-1.95, 3.98, 29.14], [-1.95, 3.98, 25.77], [1.02, 4.97, 25.56], [1.01, 4.97, 22.44], [-1.96, 3.98, 22.35], [-1.97, 3.98, 18.87], [1.01, 4.97, 19.25]], "relaxed_positions_A": [[-3.97, 3.97, 6.7], [-1.99, 5.95, 6.7], [-3.97, 5.95, 8.62], [-1.98, 3.96, 8.62], [-3.97, 3.96, 10.63], [-1.98, 5.95, 10.61], [-3.97, 5.94, 12.58], [-1.98, 3.97, 12.6], [-4.04, 3.99, 14.52], [-1.95, 6.01, 14.54], [-3.91, 5.93, 16.59], [-1.98, 3.97, 16.26], [-3.97, 7.93, 6.7], [-1.99, 9.91, 6.7], [-3.97, 9.91, 8.62], [-1.98, 7.93, 8.62], [-3.97, 7.93, 10.63], [-1.98, 9.92, 10.61], [-3.97, 9.91, 12.6], [-1.98, 7.94, 12.56], [-3.99, 7.86, 14.52], [-1.92, 9.89, 14.54], [-3.97, 9.91, 16.26], [-2.04, 7.96, 16.6], [-7.93, 3.97, 6.7], [-5.95, 5.95, 6.7], [-0.0, 1.98, 8.62], [-5.95, 3.96, 8.62], [-3.97, 11.9, 10.63], [-5.95, 5.95, 10.61], [0.0, 1.99, 12.58], [-5.96, 3.97, 12.58], [0.02, 0.07, 14.52], [-5.95, 5.95, 14.65], [-0.05, 2.01, 16.6], [-5.97, 3.92, 16.6], [0.0, 3.97, 6.7], [1.98, 5.95, 6.7], [-0.0, 5.95, 8.62], [-5.95, 7.93, 8.62], [0.0, 3.96, 10.63], [1.98, 5.95, 10.61], [-0.0, 5.95, 12.56], [-5.94, 7.93, 12.58], [0.07, 3.94, 14.52], [1.92, 5.98, 14.54], [-0.03, 5.89, 16.6], [2.01, 4.02, 16.59], [0.0, 7.93, 6.7], [-1.99, 1.98, 6.7], [-0.0, 9.91, 8.62], [1.98, 7.93, 8.62], [0.0, 7.93, 10.63], [-1.98, 1.98, 10.61], [0.0, 9.91, 12.56], [1.98, 7.93, 12.56], [0.0, 7.93, 14.64], [-2.01, 1.92, 14.54], [-3.94, 2.04, 16.59], [2.05, 7.9, 16.59], [-4.94, 2.99, 28.43], [-3.95, 9.93, 28.92], [-3.95, 9.92, 25.54], [-4.94, 2.98, 25.33], [-4.94, 2.99, 22.28], [-3.95, 9.92, 22.21], [-3.95, 9.93, 18.84], [-4.93, 2.99, 19.12], [-2.96, 6.95, 28.43], [-5.93, 5.96, 28.92], [-5.93, 5.96, 25.54], [-2.95, 6.95, 25.33], [-2.96, 6.95, 22.28], [-5.93, 5.96, 22.16], [-5.94, 5.96, 18.7], [-2.97, 6.96, 19.12], [-0.97, 1.0, 28.43], [0.02, 7.94, 28.92], [0.02, 7.94, 25.54], [-0.97, 1.0, 25.33], [-0.97, 1.0, 22.28], [0.01, 7.94, 22.15], [0.01, 7.94, 18.61], [-0.98, 0.99, 19.12], [1.01, 4.97, 28.43], [-1.96, 3.98, 28.92], [-1.96, 3.98, 25.54], [1.01, 4.97, 25.33], [1.01, 4.97, 22.28], [-1.97, 3.98, 22.21], [-1.97, 3.98, 18.84], [1.0, 4.96, 19.12]], "largest_force_eV_per_A": 0.043}, "run_times": ["structure search with the learned potential PET-MAD and D3 (92 atoms): 100 s on 16 vCPUs (Intel Xeon).", "r²SCAN+rVV10 relaxation of a slab in our DFT code, 5 runs (32 to 92 atoms): 31 to 215 s each on 16 vCPUs (AMD EPYC).", "r²SCAN+rVV10 single point of a slab in our DFT code, 5 runs (32 to 92 atoms): 15 to 338 s each on 16 vCPUs (AMD EPYC, Intel Xeon)."]}